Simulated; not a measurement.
{"formula": "MnCo3Pt12", "space_group": "P4/mmm", "property": "orbital make-up of the electronic states", "method": {"name": "r²SCAN, with Löwdin's projections of the states", "program": "our DFT code", "known_error": "In our tests on 61 crystals, our DFT code and VASP agreed within 0.05 eV on a centre and 1 point on a share nine times in ten, but another choice of orbitals often changes a share by 10 to 60% of itself, and typically moves a centre by 0.1 eV, or by 0.3 for an early metal's d and 0.7 for a metal's p."}, "notes": ["Our DFT code projects the states on free atoms' orbitals, made orthogonal by Löwdin's method, and our own script averages over energy, so counts and shares are approximate.", "A shell's centre is the mean energy of the middle 80% of its filled states, over all its element's atoms, and its marks are the means around their 10% and 90% points. Its count includes its share of the bonds, so a formally empty shell has one too.", "Energies are from the Fermi level, and states are counted down to −12 eV. A shell may have gaps between its marks, so its centre is a mean and needn't be a level. Weight in a distant band can pull a mark far out, and the centre too.", "Densities of states are of both spins, and are converged to about 5%, except beside narrow peaks and in dips. Those at the Fermi level are averaged over about 0.1 eV, so beside a steep edge they take in its tail.", "The rest of the states lies in shells that aren't named, such as most elements' outer s, or in no orbital, as between the atoms. Most metals' empty p shells aren't projected on, so their neighbours' counts and shares take in part of that weight.", "These states are calculated without spin–orbit coupling, which would split Pt 5d.", "The remaining notes are on the crystal's structure and ground state.", "r²SCAN puts the magnetic metals Cr, Fe and Co too low in energy beside many of their compounds, so one that has been made can seem unstable, most of all where that element is among its competing phases.", "r²SCAN can give a metal moments that are too large, or that the real one lacks, and can choose the wrong order."], "values": {"filled_shells": {"Mn 3d": {"electrons_per_atom": 5.5, "centre_eV": -2.89, "lower_mark_eV": -5.3, "upper_mark_eV": -1.0}, "Co 3d": {"electrons_per_atom": 7.5, "centre_eV": -2.79, "lower_mark_eV": -5.2, "upper_mark_eV": -0.7}, "Pt 5d": {"electrons_per_atom": 9.0, "centre_eV": -3.58, "lower_mark_eV": -6.1, "upper_mark_eV": -1.0}}, "states_at_the_fermi_level_per_eV_per_atom": 0.82, "mean_states_per_eV_per_atom_in_ranges_from_the_fermi_level": {"−1.5 to 0 eV": 1.14, "−0.3 to 0 eV": 0.81, "0 to 0.3 eV": 0.71, "0 to 1.5 eV": 0.66}, "shares_at_the_fermi_level_percent": {"Pt 5d": 75, "Co 3d": 13, "Mn 3d": 2, "the rest": 11}, "states_at_the_fermi_level_per_eV_per_atom_of_its_element": {"Mn 3d": 0.21, "Co 3d": 0.56, "Pt 5d": 0.82}}, "structure": {"cell": {"a": 3.879, "c": 15.542}, "sites": [["Mn", "1a", 0, 0, 0], ["Co", "1b", 0, 0, 0.5], ["Co", "2g", 0, 0, 0.2518], ["Pt", "1c", 0.5, 0.5, 0], ["Pt", "1d", 0.5, 0.5, 0.5], ["Pt", "2h", 0.5, 0.5, 0.2516], ["Pt", "4i", 0, 0.5, 0.1274], ["Pt", "4i", 0, 0.5, 0.3759]], "relaxed_in": "r²SCAN", "starting_structure": "a calculated one from the Alexandria database"}, "ground_state": {"method": "r²SCAN", "program": "our DFT code", "energy_above_hull_meV_per_atom": 3, "magnetic_order": "ferromagnetic"}, "notes_on_the_results": {"notes": ["Within 1.5 eV of the Fermi level the density of states, per eV and atom and averaged over about 0.1 eV, is highest (1.59) at the lower end of that range. Within 1.5 eV of the Fermi level it is lowest (0.37) at the upper end of that range."]}, "run_times": {"this_property": ["Our DFT code, r²SCAN single point with density of states (16 atoms, 243 k-points, 1,445-point k-mesh for the density of states, spin-polarised): 65 s on 16 vCPUs (AMD EPYC)."]}}